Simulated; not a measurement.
{"formula": "Na3LiNp2O6", "space_group": "P-1", "property": "refractive index and optical absorption", "method": {"name": "r²SCAN by independent particles, moved to HSE06's gap, without excitons, local fields, phonons or spin–orbit coupling", "program": "dft", "known_error": "We have no test on magnets, and in our tests on 54 other crystals with direct gaps over 1.2 eV, it missed the refractive index measured below the gap by 3% on average."}, "notes": ["Spin–orbit coupling, which is left out, splits a partly filled f shell, and may change the gap and this spectrum markedly.", "The onsets share the error of HSE06's gap. We have no test on such magnets, and in our tests on four magnetic dioxides of actinides HSE06 missed the measured gap by 0.3 eV on average.", "The remaining notes are on the crystal's structure and ground state.", "A partly filled 5f shell has several states in r²SCAN, and a calculation can end in one that is up to 0.1 eV per atom above the lowest, with another gap and another ranking of the magnetic orders. An order of the 5f electrons can distort a crystal far more here than it really does: in our tests it strained a cubic one by 3.5%.", "The ground state's moments on neptunium are the spins alone, without the orbital moments that spin–orbit coupling brings. The real moments on neptunium, and their order, may be quite different, or they may vanish.", "r²SCAN puts the filled 5f levels of neptunium too high and the empty ones too low, so the real gap may be much wider than r²SCAN's, as it was by 1.5 to 2 eV in our tests of three dioxides.", "With spin–orbit coupling a gap in r²SCAN is usually too narrow, so it needn't be nearer the real one than the gap without.", "r²SCAN can choose the wrong magnetic order, or give one to a crystal that really has none."], "caution": "Some of these results are doubtful; see the notes after them.", "values": {"refractive_index_at_long_wavelengths": 1.87, "electronic_permittivity": 3.5, "refractive_index_at_589_nm": 1.92, "refractive_index_at_589_nm_by_polarisation": {"at 20° from a": 1.8, "at 7° from b": 1.96, "at 35° from c": 1.99}, "birefringence_at_long_wavelengths": 0.154, "birefringence_at_589_nm": 0.192, "abbe_number": 21, "onset_of_direct_absorption_at_1_per_μm_eV": 3.32, "onset_above_band_gap_eV": 0.03, "onset_of_direct_absorption_at_10_per_μm_eV": 3.39, "direct_absorption_at_589_nm_per_μm": 0, "efficiency_of_an_ideal_solar_cell_0.5_μm_thick_by_direct_absorption_percent": 2.2}, "structure": {"cell": {"a": 5.821, "b": 5.882, "c": 10.17, "alpha": 84.59, "beta": 73.69, "gamma": 80.35}, "sites": [["Na", "1a", 0, 0, 0], ["Na", "1h", 0.5, 0.5, 0.5], ["Na", "2i", 0.1685, 0.4782, 0.8275], ["Na", "2i", 0.3232, 0.0151, 0.6729], ["Li", "2i", 0.2855, 0.7424, 0.2597], ["Np", "2i", 0.0829, 0.2502, 0.4162], ["Np", "2i", 0.4157, 0.252, 0.0834], ["O", "2i", 0.0645, 0.1485, 0.2133], ["O", "2i", 0.1153, 0.3905, 0.607], ["O", "2i", 0.2466, 0.6075, 0.0315], ["O", "2i", 0.258, 0.8869, 0.4569], ["O", "2i", 0.3967, 0.1121, 0.8852], ["O", "2i", 0.4274, 0.3714, 0.2861]], "relaxed_in": "r²SCAN", "starting_structure": "a calculated one from the Alexandria database"}, "ground_state": {"method": "r²SCAN", "program": "dft", "energy_above_hull_meV_per_atom": 21, "magnetic_order": "antiferromagnetic"}, "notes_on_the_results": {"notes": ["Every transition is moved up by 1.98 eV, which makes the least direct gap 3.29 eV, as in HSE06. That is also its band gap.", "The transition across r²SCAN's least direct gap is forbidden or nearly so: its Kane energy 2|p|²/m is under 0.01 eV. No transition at that point up to 3.0 eV higher has a mean Kane energy of 1 eV.", "Some polarisation reaches 1 per μm at 3.31 eV, and at 3.40 eV all of them do, a spread of 0.10 eV. The first polarisation lies at 21° from b and the last at 25° from a, 81° apart.", "Up to 10 eV, the mean ε₂, smoothed by 0.1 eV, has peaks of 1.3 at 3.5 eV, 0.52 at 5.2 eV and 3.9 at 8.2 eV.", "The shift exceeds the gap that it corrects, so the strength of the absorption near the edge is uncertain. Where that absorption is strong, the index is uncertain too, even at long wavelengths. In a magnet one shift for all transitions is crude, and those within an ion's own shell, which colour many such crystals, are missing. With Np, spin–orbit coupling could lower the edge by anything from almost nothing to about 1.2 eV, and no value from this spectrum is corrected for that. If p, d or f levels of Np form a band edge, spin–orbit coupling mixes them, which can brighten a weak or forbidden transition, though not one that parity forbids, and can shrink the spread between polarisations. r²SCAN misplaces the f levels of Np, so the transitions from or to them are unreliable.", "The remaining notes are on the crystal's structure and ground state.", "The crystal's relaxation began in space group C2/m with 12 atoms in the primitive cell, and didn't keep that symmetry.", "The ground state's band edges weren't searched for again with spin–orbit coupling, so its gap with that may be too wide."]}, "run_times": {"this_property": ["HSE06 single point with band energies, 2 runs (48 atoms, 12 k-points, bands at 6 k-points, spin-polarised): 22 to 64 min each on 32 vCPUs.", "PBEsol+U single point, 2 runs (48 atoms, 6 k-points, spin-polarised): 29 s to 10 min each on 4 vCPUs (AMD EPYC).", "PBEsol+U search for the lowest filling of the orbitals (48 atoms, 6 k-points, spin-polarised, light settings): 11 min on 16 vCPUs (AMD EPYC).", "r²SCAN single point with independent-particle optics, with its SCF unconverged, 2 runs (48 atoms, 72 k-points, spin-polarised): 9.5 min (1 k-point for the optics, 157 empty bands) and 12 min (237 empty bands) on 16 vCPUs (Intel Xeon).", "r²SCAN single point with independent-particle optics, 2 runs (48 atoms, 72 k-points, spin-polarised): 18 min (1 k-point for the optics, 157 empty bands) and 56 min (237 empty bands, k·p interpolation between the k-points) on 32 vCPUs (Intel Xeon).", "Together these used 95 vCPU-hours."]}}